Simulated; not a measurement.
{"material": "GeBi₂Te₄ on Sb₂Te₂Se", "family": "stacked monolayers of unlike semiconductors", "design": {"first": "Sb2Te2Se", "second": "GeBi2Te4"}, "what": "The band offsets of one monolayer on another. The barrier for an electron is the second sheet's conduction edge less the first's, and for a hole the first's valence edge less the second's. Where a sheet's two faces are of different elements, the one named last faces the other sheet. A polar sheet's free structure may be given either way up. No sheet's stability was tested. Structures are Cartesian, in Å.", "method": "The programs are VASP 6.6.1 (our patched build r9) and our DFT code, both without spin polarisation. Each free sheet is relaxed in r²SCAN+rVV10 in VASP, within its structure type, after a rough relaxation in PBEsol. Its band edges against the vacuum are from HSE06 in VASP, plus a shift by spin–orbit coupling. Its r²SCAN edges, which are given for comparison, are also VASP's, without the coupling. For Sb₂Te₂Se, the spin–orbit shift is from r²SCAN in VASP. For GeBi₂Te₄, the spin–orbit shift is the difference between HSE06's bands with and without the coupling, in our DFT code. That sheet's bands are then interpolated onto a finer k-mesh, with the help of r²SCAN's bands with the coupling, also from our DFT code. A slightly strained common cell gives the spacing, the binding and the dipole that joining makes, which is added to the offsets. The stack is relaxed in r²SCAN+rVV10 in VASP, with no dipole correction. Its binding and dipole are from single points in r²SCAN+rVV10 in our DFT code, with a dipole correction and without spin–orbit coupling. The common cell stands for a twisted or incommensurate stack, on which the spacing and binding depend. The sheets' mixing of states and screening of each other are left out, as are excitons, and an alloy is one ordered cell. The check against measurements used only VASP, with spin–orbit shifts from r²SCAN, so the steps in our DFT code are untested against measurement.", "check_against_measurements": {"summary": "No barrier for electrons was scored against a measurement in this family. Five between dichalcogenides of Mo, W or Pt were missed by 0.07 eV on average (Baranowski 2017, Li 2021, Catanzaro 2023, Zhao 2024, Zhang 2025). The one that was found for another sheet, from MoS₂ into BN, is converted from two measurements for holes that disagree (Xing 2020, Huberich 2026), and the calculation is 1.3 eV under their mean. The barrier for holes failed its check, mostly through doubtful measurements that it missed by up to 2.8 eV, as from WSe₂ into SnS₂ (Zribi 2019). It was 0.4 to 0.5 eV too small into BN from three dichalcogenides (Ulstrup 2019, Sushko 2020, Magorrian 2022), and 0.4 too large from MoSe₂ into PbI₂ (Xiao 2020). From WS₂ into GaS it is 0.97 eV, against 0.58 for stoichiometric GaS and 0.92 for a sulphur-poor film (Lu 2021). The least change below is a guess from those misses. No binding energy was checked.", "properties": {"barrier for electrons": {"bar": "unchecked", "least_change_taken_as_resolved": "0.6 eV"}}, "failed": {"barrier for holes": "an error in a change of 1.12 eV, against a bar of 0.35 and 1.07 for predicting no change, mostly through three doubtful measurements among nine"}}, "caution": "Some of these results are doubtful; see the notes after them.", "first": {"name": "Sb2Te2Se", "formula": "Sb2Te2Se", "structure_type": "five planes, like Bi₂Te₃", "edges_against_the_facing_vacuum_eV": {"r2SCAN": {"valence": -5.104, "conduction": -4.239}, "HSE06": {"valence": -5.261, "conduction": -4.224}, "HSE06_with_spin_orbit_shift": {"valence": -5.204, "conduction": -4.442}}, "edges_in_this_cell's_zone": ["0.13 Å⁻¹ from Γ", "Γ"], "gap_eV": 0.762, "least_direct_gap_eV": 0.949, "vacuum_rise_from_far_to_facing_side_eV": 0.0, "before_relaxing": {"symbols": ["Te", "Sb", "Se", "Sb", "Te"], "cell": [[4.245, 0.0, 0.0], [-2.1225, 3.676278, 0.0], [0.0, 0.0, 18.845763]], "positions": [[0.0, 0.0, 7.0], [0.0, 2.450852, 8.415], [2.1225, 1.225426, 9.422881], [0.0, 0.0, 10.430763], [0.0, 2.450852, 11.845763]]}, "relaxed": {"symbols": ["Te", "Sb", "Se", "Sb", "Te"], "cell": [[4.186684, 0.0, 0.0], [-2.093342, 3.625775, 0.0], [0.0, 0.0, 21.052656]], "positions": [[0.0, 0.0, 7.0], [0.0, 2.417183, 8.733736], [2.093342, 1.208592, 10.526328], [-0.0, 0.0, 12.31892], [0.0, 2.417183, 14.052656]]}}, "second": {"name": "GeBi2Te4", "formula": "GeBi2Te4", "structure_type": "seven planes, like GeBi₂Te₄", "edges_against_the_facing_vacuum_eV": {"r2SCAN": {"valence": -5.325, "conduction": -4.1}, "HSE06": {"valence": -5.469, "conduction": -4.064}, "HSE06_with_spin_orbit_shift": {"valence": -5.32, "conduction": -4.788}}, "edges_in_this_cell's_zone": ["0.39 Å⁻¹ from Γ", "Γ"], "gap_eV": 0.532, "least_direct_gap_eV": 0.641, "vacuum_rise_from_far_to_facing_side_eV": -0.0, "before_relaxing": {"symbols": ["Ge", "Te", "Te", "Bi", "Bi", "Te", "Te"], "cell": [[4.359044, 0.0, 0.0], [-2.179522, 3.775043, 0.0], [0.0, 0.0, 25.003277]], "positions": [[0.0, -0.0, 12.501639], [0.0, 2.516695, 10.839221], [2.179522, 1.258348, 14.164056], [2.179522, 1.258348, 8.738239], [0.0, 2.516695, 16.265038], [0.0, -0.0, 7.0], [0.0, -0.0, 18.003277]]}, "relaxed": {"symbols": ["Ge", "Te", "Te", "Bi", "Bi", "Te", "Te"], "cell": [[4.322099, 0.0, 0.0], [-2.161049, 3.743047, 0.0], [0.0, 0.0, 25.002492]], "positions": [[0.0, 0.0, 12.501247], [0.0, 2.495365, 10.846058], [2.161049, 1.247682, 14.156435], [2.161049, 1.247682, 8.742916], [-0.0, 2.495365, 16.259577], [0.0, 0.0, 7.000001], [0.0, 0.0, 18.002493]]}}, "alignment": "type II, with electrons in GeBi₂Te₄ and holes in Sb₂Te₂Se, 0.40 eV apart", "barriers_from_first_into_second_eV": {"electron": -0.361, "hole": 0.131}, "stack": {"principal_strains": [[0.0163, 0.0163], [-0.0155, -0.0155]], "spacing_A": 3.574, "rigid_binding_meV_per_A2": 14.98, "rise_of_second_sheet_by_the_dipole_eV": -0.015, "before_relaxing": {"symbols": ["Te", "Sb", "Se", "Sb", "Te", "Te", "Sb", "Se", "Sb", "Te", "Te", "Sb", "Se", "Sb", "Te", "Te", "Sb", "Se", "Sb", "Te", "Te", "Sb", "Se", "Sb", "Te", "Te", "Sb", "Se", "Sb", "Te", "Te", "Sb", "Se", "Sb", "Te", "Ge", "Te", "Te", "Bi", "Bi", "Te", "Te", "Ge", "Te", "Te", "Bi", "Bi", "Te", "Te", "Ge", "Te", "Te", "Bi", "Bi", "Te", "Te", "Ge", "Te", "Te", "Bi", "Bi", "Te", "Te", "Ge", "Te", "Te", "Bi", "Bi", "Te", "Te", "Ge", "Te", "Te", "Bi", "Bi", "Te", "Te", "Ge", "Te", "Te", "Bi", "Bi", "Te", "Te"], "cell": [[11.257488, 0.0, 0.0], [-5.628744, 9.749269, 0.0], [0.0, 0.0, 35.637148]], "positions": [[7.236956, 1.392753, 7.0], [4.824638, 0.928502, 8.733736], [5.628743, 3.249756, 10.526328], [7.236956, 1.392753, 12.31892], [4.824638, 0.928502, 14.052656], [6.43285, 5.571011, 7.0], [4.020531, 5.10676, 8.733736], [4.824637, 7.428015, 10.526328], [6.43285, 5.571011, 12.31892], [4.020531, 5.10676, 14.052656], [3.216425, 2.785505, 7.0], [0.804106, 2.321255, 8.733736], [1.608212, 4.642509, 10.526328], [3.216425, 2.785505, 12.31892], [0.804106, 2.321255, 14.052656], [0.0, 0.0, 7.0], [3.216425, 9.285018, 8.733736], [9.649275, 1.857004, 10.526328], [0.0, 0.0, 12.31892], [3.216425, 9.285018, 14.052656], [2.412318, 6.963764, 7.0], [0.0, 6.499513, 8.733736], [0.804106, 8.820767, 10.526328], [2.412318, 6.963764, 12.31892], [0.0, 6.499513, 14.052656], [-0.804106, 4.178258, 7.0], [8.041063, 3.714007, 8.733736], [-2.412319, 6.035262, 10.526328], [-0.804106, 4.178258, 12.31892], [8.041063, 3.714007, 14.052656], [-1.608213, 8.356516, 7.0], [-4.020531, 7.892266, 8.733736], [2.412318, 0.464251, 10.526328], [-1.608213, 8.356516, 12.31892], [-4.020531, 7.892266, 14.052656], [8.351063, 2.955505, 23.135902], [6.74285, 1.098501, 24.791091], [5.938744, 3.419756, 21.480714], [5.938744, 3.419756, 26.894233], [6.74285, 1.098501, 19.377572], [8.351063, 2.955505, 28.637148], [8.351063, 2.955505, 17.634656], [5.134637, 5.741011, 23.135902], [3.526425, 3.884007, 24.791091], [2.722319, 6.205262, 21.480714], [2.722319, 6.205262, 26.894233], [3.526425, 3.884007, 19.377572], [5.134637, 5.741011, 28.637148], [5.134637, 5.741011, 17.634656], [4.330531, 1.562753, 23.135902], [-2.906425, 9.455018, 24.791091], [1.918213, 2.027003, 21.480714], [1.918213, 2.027003, 26.894233], [-2.906425, 9.455018, 19.377572], [4.330531, 1.562753, 28.637148], [4.330531, 1.562753, 17.634656], [1.918212, 8.526516, 23.135902], [0.31, 6.669512, 24.791091], [-0.494106, 8.990767, 21.480714], [-0.494106, 8.990767, 26.894233], [0.31, 6.669512, 19.377572], [1.918212, 8.526516, 28.637148], [1.918212, 8.526516, 17.634656], [1.114106, 4.348258, 23.135902], [-0.494106, 2.491254, 24.791091], [-1.298212, 4.812509, 21.480714], [-1.298212, 4.812509, 26.894233], [-0.494106, 2.491254, 19.377572], [1.114106, 4.348258, 28.637148], [1.114106, 4.348258, 17.634656], [0.31, 0.17, 23.135902], [4.330531, 8.062265, 24.791091], [9.15517, 0.634251, 21.480714], [9.15517, 0.634251, 26.894233], [4.330531, 8.062265, 19.377572], [0.31, 0.17, 28.637148], [0.31, 0.17, 17.634656], [-2.102319, 7.133764, 23.135902], [7.546956, 5.27676, 24.791091], [6.74285, 7.598014, 21.480714], [6.74285, 7.598014, 26.894233], [7.546956, 5.27676, 19.377572], [-2.102319, 7.133764, 28.637148], [-2.102319, 7.133764, 17.634656]]}, "relaxed": {"symbols": ["Te", "Sb", "Se", "Sb", "Te", "Te", "Sb", "Se", "Sb", "Te", "Te", "Sb", "Se", "Sb", "Te", "Te", "Sb", "Se", "Sb", "Te", "Te", "Sb", "Se", "Sb", "Te", "Te", "Sb", "Se", "Sb", "Te", "Te", "Sb", "Se", "Sb", "Te", "Ge", "Te", "Te", "Bi", "Bi", "Te", "Te", "Ge", "Te", "Te", "Bi", "Bi", "Te", "Te", "Ge", "Te", "Te", "Bi", "Bi", "Te", "Te", "Ge", "Te", "Te", "Bi", "Bi", "Te", "Te", "Ge", "Te", "Te", "Bi", "Bi", "Te", "Te", "Ge", "Te", "Te", "Bi", "Bi", "Te", "Te", "Ge", "Te", "Te", "Bi", "Bi", "Te", "Te"], "cell": [[11.257488, 0.0, 0.0], [-5.628744, 9.749269, 0.0], [0.0, 0.0, 35.663985]], "positions": [[7.238715, 1.3957, 7.00223], [4.820634, 0.930416, 8.709609], [5.628073, 3.248588, 10.483368], [7.241963, 1.386336, 12.224565], [4.842441, 0.908105, 13.936703], [6.427825, 5.570113, 7.002577], [4.026527, 5.110806, 8.706925], [4.814968, 7.432807, 10.467009], [6.433418, 5.580372, 12.241892], [4.000616, 5.089702, 13.958394], [3.217228, 2.782806, 7.002917], [0.805524, 2.314114, 8.708119], [1.611957, 4.642719, 10.493629], [3.205608, 2.788869, 12.241268], [0.800751, 2.313109, 13.979371], [0.001131, 0.001695, 7.0], [3.220218, 9.2848, 8.710656], [9.654387, 1.864324, 10.476969], [0.00238, 0.000215, 12.265448], [3.239841, 9.296642, 13.968428], [2.40987, 6.964044, 7.003266], [-0.00335, 6.50046, 8.696941], [0.804499, 8.823392, 10.487641], [2.407345, 6.961779, 12.256828], [0.005083, 6.503517, 13.983308], [-0.802268, 4.181631, 7.003268], [8.040742, 3.710979, 8.708395], [-2.417874, 6.028326, 10.483178], [-0.795982, 4.183525, 12.250866], [8.026746, 3.741036, 13.937237], [-1.605861, 8.352037, 7.002585], [-4.0236, 7.895617, 8.714103], [2.419621, 0.45715, 10.466778], [-1.60779, 8.34769, 12.252184], [-4.029203, 7.895458, 13.982278], [8.353044, 2.951375, 23.105011], [6.741295, 1.097912, 24.770744], [5.938837, 3.421084, 21.437175], [5.938834, 3.420691, 26.884655], [6.741084, 1.090157, 19.339208], [8.351993, 2.955002, 28.663985], [8.358877, 2.930638, 17.567099], [5.123744, 5.74787, 23.106649], [3.529542, 3.885789, 24.768467], [2.719598, 6.215457, 21.44965], [2.722714, 6.202376, 26.891105], [3.518082, 3.895565, 19.328617], [5.134647, 5.741096, 28.662855], [5.157604, 5.747068, 17.543431], [4.335585, 1.557229, 23.103821], [-2.909475, 9.455838, 24.766122], [1.925633, 2.02613, 21.441331], [1.919777, 2.026929, 26.887448], [-2.915423, 9.449653, 19.314846], [4.329638, 1.562702, 28.663543], [4.317684, 1.587842, 17.567837], [1.92037, 8.524666, 23.107488], [0.308992, 6.670258, 24.768515], [-0.499979, 8.985899, 21.444544], [-0.49347, 8.992633, 26.888841], [0.304875, 6.664285, 19.303623], [1.916625, 8.525827, 28.662516], [1.897315, 8.51494, 17.53237], [1.112518, 4.356758, 23.100558], [-0.493011, 2.488414, 24.766719], [-1.295309, 4.806329, 21.450816], [-1.301258, 4.812662, 26.888674], [-0.479357, 2.489571, 19.315296], [1.114956, 4.348271, 28.662445], [1.116706, 4.356668, 17.516167], [0.298767, 0.169089, 23.113724], [4.331168, 8.063274, 24.766193], [9.156581, 0.635375, 21.4375], [9.1538, 0.63554, 26.890023], [4.332367, 8.065771, 19.308735], [0.310478, 0.170163, 28.661626], [0.304648, 0.168422, 17.51773], [-2.091211, 7.133621, 23.105965], [7.547405, 5.275213, 24.767788], [6.739773, 7.596729, 21.433626], [6.745495, 7.596421, 26.888463], [7.554312, 5.28237, 19.324421], [-2.102726, 7.132773, 28.662828], [-2.095326, 7.131774, 17.520375]]}}, "notes_on_the_results": {"warnings": ["One barrier is too near zero for this method to settle the type of alignment."]}, "run_times": ["HSE06 bands of a free sheet in our DFT code, on 12×12 k-points (7 atoms): 44 s on 16 vCPUs (Intel Xeon).", "HSE06 bands of a free sheet with spin–orbit coupling in our DFT code, on 12×12 k-points (7 atoms): 2,138 s on 16 vCPUs (Intel Xeon).", "r²SCAN bands of a free sheet with spin–orbit coupling in our DFT code, on 24×24 k-points (7 atoms): 29 s on 16 vCPUs (Intel Xeon).", "single point in r²SCAN+rVV10, in our DFT code, 3 runs (35 to 84 atoms): 23 to 35 s each on 16 vCPUs (AMD EPYC)."]}